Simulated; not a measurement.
{"formula": "Sr3In2O6", "space_group": "I4/mmm", "property": "lattice thermal conductivity", "of": {"temperature_K": 300}, "method": {"name": "harmonic phonons by finite displacements in r²SCAN", "program": "Our DFT code for the forces and phonopy 4.13 for the interpolation, with our own scripts for the force constants and sums", "known_error": "In our tests of r²SCAN, 11 of 136 crystals with a measured structure had an imaginary mode, and in 7 crystals whose lowest mode was at 20i to 73i cm⁻¹, VASP's lay within 9 cm⁻¹ of it."}, "notes": ["Wavevectors q are in the reciprocal axes of the conventional cell.", "The remaining notes are on the crystal's structure and ground state.", "The gap of an oxide of Zn, Cd, In or tetravalent Sn in r²SCAN is often half the real one."], "caution": "Some of these results are doubtful; see the notes after them.", "values": {"conductivity_W_per_m_K": null}, "structure": {"cell": {"a": 4.12, "c": 20.378}, "sites": [["Sr", "2a", 0, 0, 0], ["Sr", "4e", 0, 0, 0.1828], ["In", "4e", 0, 0, 0.3997], ["O", "4e", 0, 0, 0.2984], ["O", "8g", 0, 0.5, 0.0806]], "relaxed_in": "r²SCAN", "starting_structure": "a calculated one from the Open Quantum Materials Database"}, "ground_state": {"method": "r²SCAN", "program": "our DFT code", "energy_above_hull_meV_per_atom": 81, "magnetic_order": "none"}, "notes_on_the_results": {"notes": ["No conductivity was calculated, since the Boltzmann equation needs every phonon to be real.", "There are imaginary modes at 4 of the 4 wavevectors that were calculated. The lowest calculated mode is 108i cm⁻¹ at q = (1/2, 1/2, 0). It has 78% of its kinetic energy on O and 21% on Sr, and moves the atoms mostly perpendicular to c. O moves furthest. So the crystal would distort at 0 K, unless zero-point motion prevents it. Heat can make such a structure stable, which harmonic phonons can't show."]}, "run_times": {"this_property": ["Our DFT code, r²SCAN single point (11 atoms, 200 k-points): 15 s on 4 vCPUs (AMD EPYC).", "Our DFT code, r²SCAN single point, 33 runs: from 10 s (11 atoms, 200 k-points) to 26 s (22 atoms, 100 k-points) on 16 vCPUs (AMD EPYC), summing to 11 min.", "Our DFT code, r²SCAN DFPT permittivity and Born charges with their ground state (11 atoms, 100 k-points, further k-points of its own for the field's response): 28 s on 4 vCPUs (Intel Xeon Platinum 8488C).", "phonopy, phonon spectrum and thermal properties from given force constants (11 atoms): 3 s on 4 vCPUs (AMD EPYC).", "phonopy, phonon density of states from given force constants (11 atoms): 2 s on 4 vCPUs (AMD EPYC).", "Together these used 2.9 vCPU-hours."]}}